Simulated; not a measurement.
{"formula": "TlTcF6", "space_group": "R-3m", "property": "relaxed structure and formation energy", "method": {"name": "r²SCAN", "program": "our DFT code", "known_error": "On oxides and halides in our tests, it missed measured formation enthalpies by 0.07 eV per atom and volumes by 1% on average. Its competing phases and elements may have used any of our builds. Put on one zero, their energies agreed within 0.13 meV per atom in nine of ten, but about one magnetic run in fifty ended in another state."}, "notes": ["A learned potential took the relaxation's first steps, and DFT finished it. No distortion of lower symmetry was looked for, except any that an order of spins or orbitals brings, so the crystal may be unstable against one.", "The values with spin–orbit coupling rest on a further run, with no atom moved and the spins started along c. All the others leave it out. In our tests on six compounds, our DFT code and VASP differed by 0.01 eV per atom on average in the coupling's effect on the formation energy.", "The hull is built from a list of measured and predicted phases of these elements, in the same method. Most of those were relaxed by a learned potential and then loosely by DFT, which in a few left the potential's cell as it was.", "In our tests the cohesive energies of 22 transition metals missed by 0.4 eV per atom on average, and a compound carries its elements' errors in proportion.", "Without spin–orbit coupling, which lowers free atoms of Tl, Pb, Bi and Po, the cohesive energy is too high.", "The density takes Tc's mass number as 98.", "The formation energy is relative to hcp Tl, hcp Tc and F₂ molecules.", "Technetium has no stable isotope, so this crystal is radioactive.", "r²SCAN can choose the wrong magnetic order, or give one to a crystal that really has none."], "caution": "Some of these results are doubtful; see the notes after them.", "structure": {"cell": {"a": 7.668, "c": 7.539}, "sites": [["Tl", "3a", 0, 0, 0], ["Tc", "3b", 0, 0, 0.5], ["F", "18h", 0.1127, 0.8873, 0.6509]], "relaxed_in": "r²SCAN", "before_relaxation": {"source": "a guess, made by putting other elements into another crystal's structure, and relaxing or resizing it with learned potentials", "space_group": "R-3m", "cell": {"a": 7.662, "c": 7.508}, "sites": [["Tl", "3a", 0, 0, 0], ["Tc", "3b", 0, 0, 0.5], ["F", "18h", 0.1138, 0.8862, 0.6482]]}}, "values": {"formation_energy_eV_per_atom": -2.299, "energy_above_hull_meV_per_atom": 0, "cohesive_energy_eV_per_atom": 4.0, "band_gap_eV": 0.18, "gap_is_direct": false, "least_direct_gap_eV": 0.26, "density_g_per_cm3": 5.4, "volume_Å3_per_atom": 16.0, "magnetic_order": "ferromagnetic", "kind_of_order_is_decided_in_this_method": false, "net_moment_μB_per_formula_unit": 2.0, "formation_energy_with_spin_orbit_eV_per_atom": -2.272, "band_gap_with_spin_orbit_eV": 0.17, "dimensions_of_bonding": 3, "is_polar": false, "nearest_neighbours_Å": {"Tc–F": 1.88, "Tl–F": 2.93}, "neighbours": {"Tl": "12 F (6 at 2.93 and 6 at 3.03 Å)", "Tc": "6 F at 1.88 Å [TcF₆ octahedron]", "F": "1 Tc at 1.88 Å and 2 Tl at 2.93 and 3.03 Å"}, "shortest_distances_of_other_pairs_Å": {"Tl–Tc": 3.77}, "lowest_mixture_of_other_formulas": [{"formula": "TlTc2F11", "space_group": "Ibam", "share_of_atoms": 0.656, "formation_energy_eV_per_atom": -2.28, "structure_is_from": "Alexandria"}, {"formula": "Tl2TcF6", "space_group": "P-3m1", "share_of_atoms": 0.281, "formation_energy_eV_per_atom": -2.334, "structure_is_from": "OQMD"}, {"formula": "TlF3", "space_group": "Pnma", "share_of_atoms": 0.062, "formation_energy_eV_per_atom": -2.006, "structure_is_from": "the Materials Project"}], "energy_above_that_mixture_meV_per_atom": -21}, "notes_on_the_results": {"notes": ["Through its 12 F, Tl shares faces with 2 Tc, edges with 6 Tl, and corners with 6 Tc. Through its 6 F, Tc shares faces with 2 Tl, and corners with 6 Tl.", "Learned potentials relaxed some other structures of this formula and put them higher, and DFT didn't calculate them, so one may still be lower. The nearest is in space group R-3, and is estimated to lie about 25 meV per atom higher.", "The relaxed crystal is itself among the listed phases, one built by analogy with a form of TlReF₆.", "The magnetic order is undecided, since the lowest states are too close to rank with confidence.", "The gap depends on the order: in r²SCAN and on the same k-points, another state, with opposed spins and no net moment, has a gap that is 0.16 eV wider.", "The band gap is indirect, from the zone-boundary point k = (0.5, 0.5, 0) to the zone-boundary point k = (0, 1, 0.5). Both edges of the gap belong to the majority spin. The least direct gap within one spin lies at the zone-boundary point k = (0, 1, 0.5). Here k is in the reciprocal axes of the conventional cell.", "Spin–orbit coupling changes the gap by at most a third, and on average narrows the direct gaps by under a third of the least one, so the bands are taken not to be inverted by it.", "Without a U, the gap in r²SCAN of a compound with moments on an open d shell can be several times too narrow."]}, "run_times": {"relaxation_and_ground_state": ["The learned potential PET-MAD, first guess at the structure, which DFT may not use (8 atoms): 10 s on 4 vCPUs (AMD EPYC).", "Our DFT code, r²SCAN single point, 10 runs: from 5 s (8 atoms, 100 k-points, light settings) to 32 s (8 atoms, 432 k-points, spin-polarised) on 4 vCPUs (Intel Xeon), summing to 2.7 min.", "Our DFT code, r²SCAN relaxation, 5 runs (spin-polarised): from 8 s (8 atoms, 320 k-points, 2 steps) to 60 s (16 atoms, 216 k-points, 8 steps) on 16 vCPUs (Intel Xeon), summing to 2.4 min.", "Our DFT code, r²SCAN single point with band energies (8 atoms, 432 k-points, bands at 123 k-points, spin-polarised): 15 s on 16 vCPUs (Intel Xeon).", "Our DFT code, r²SCAN single point with band energies, 3 runs (8 atoms, spin-polarised): from 11 s (100 k-points, bands at 10 k-points) to 26 s (432 k-points, bands at 36 k-points) on 4 vCPUs (Intel Xeon), summing to 61 s.", "Our DFT code, r²SCAN+SOC single point with band energies (8 atoms, 100 k-points, bands at 10 k-points): 28 s on 4 vCPUs (Intel Xeon).", "Our DFT code, r²SCAN+SOC single point with band energies (8 atoms, 100 k-points, with a search for the band edges over many further k-points): 23 s on 16 vCPUs (Intel Xeon).", "Together these used 66 vCPU-minutes."]}}